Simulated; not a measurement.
{"material": "amorphous ZnSnO₃", "defect": "electrons trapped by the film itself, singly and as a closed-shell pair", "method": "These results are calculated by density functional theory, in the hybrid HSE06 unless a key names another functional. The film is modelled by 6 periodic cells, with no surface, which were chosen from 8 for a low energy and a wide gap. First the learned potential PET-MAD-S 1.6 quenched them from the melt at about 60 K/ps, with springs to keep hot anions from pairing. r²SCAN then aged each by keeping whichever of over 100 local disturbances lowered it, and r²SCAN+rVV10 relaxed it to zero stress. Plain r²SCAN then relaxed its atoms once more. Each site is one cell, with the deepest trap that was found in it at each charge. A pair can lie elsewhere than a single carrier, or switch several bonds, so U needn't be one trap's. Our plane-wave PAW DFT code relaxed each charge at fixed volume and spin, first in r²SCAN (500 eV) from distorted starts and from the neighbouring charges' structures, and then in HSE06 (450 eV) from the best of those, at the k-point (¼, ¼, ¼), with Γ too for the band edges. Spin–orbit coupling and zero-point motion are left out. Charged cells have Kumagai and Oba's correction, and vertical levels that of Gake et al., both in our own code, with the film's dielectric constants from perturbation theory in r²SCAN, at Γ in one to three of its cells.", "known_error": "In our tests, mostly on vacancies, H and main-group guests in oxides and nitrides, a site's thermodynamic level in HSE06 moved by 0.05 eV in VASP at the same structures (root mean square), by 0.2 in a cell four times as large, and by 0.2 with 60% more starts, which moved a mean of six sites by 0.1. Most hardly moved, and a few by 1 eV or more. Those starts moved HSE06's vertical levels by 0.4 eV, and formation energies in both HSE06 and r²SCAN by 0.2, apart from two sites in Si₃N₄. Where we compared them, HSE06's gaps of such cells lay from about 1.5 eV under measured ones (SiO₂ and AlN) to about 1 over (Nb₂O₅), so whether a level near an edge is in a real film's gap isn't settled.", "check_against_measurements": "In HSE06, eleven vertical levels in amorphous oxides were 0.9 eV from measured absorption, photoemission and detrapping energies (root mean square), which misses our bar of 0.6, though an absorption also has the attraction that these leave out. The error in a change was 1.2 eV, against 2.1 for predicting none. HSE06's thermodynamic levels in two silicate glasses failed against redox potentials in melts: under 80% of pairs were in order, and changes were worse than predicting none. A melt compensates each charge and these cells don't, and the errors follow the defect's charge, by about 1 eV for each unit.", "definitions": "A level is the Fermi level at which two relaxed charges are equal in energy, whatever barrier lies between them. A vertical level keeps the atoms of its first charge, and has no attraction between electron and hole. Each method's edges are its own highest filled and lowest empty levels of the same cell with nothing added. They can be tail states, and they and the film's own traps can lie on the miscoordinated atoms that a fast quench leaves. U is the level at which a charge gains an electron less that at which it loses one. A carrier counts as spread if under about half of it lies in a sphere of 15 atoms' volume. So small a cell can't hold a shallow, hydrogen-like state. A state with no unpaired electron is spin-restricted. Each method has its own state of each charge, which is the lowest that it found, except that one with a spread carrier has to be 0.7 eV lower to count. Charges that weren't tried can be lower, as the film itself can trap further carriers. A bond is any contact within 0.45 Å of the covalent radii's sum that no third atom bridges at over 80°. An atom's spin or share is that in its Voronoi cell.", "charges_tried": ["0", "−1", "−2"], "site": "5 of 6", "the_host_cells_atoms_by_number_of_bonds_in_r2scan": {"O": {"3": 44, "4": 19}, "Sn": {"5": 6, "6": 15}, "Zn": {"3": 1, "4": 15, "5": 5}}, "structure_before_relaxing_made_from_the_r2scan_host": {"lattice_angstrom": [[10.829, -0.054, -0.116], [-0.051, 10.991, 0.168], [-0.115, 0.17, 10.831]], "positions_angstrom": {"O1": [5.59, 1.34, 6.99], "O2": [10.02, 7.13, 3.83], "O3": [5.53, 1.42, 10.45], "O4": [0.97, 8.15, 5.74], "O5": [3.1, 6.61, 8.19], "O6": [7.96, 2.64, 5.92], "O7": [8.58, 5.85, 9.74], "O8": [3.0, 1.12, 8.79], "O9": [9.78, 3.94, 2.46], "O10": [4.75, 8.95, 3.37], "O11": [2.29, 5.01, 5.63], "O12": [2.45, 0.02, 1.31], "O13": [3.14, 5.42, 10.56], "O14": [0.18, 4.65, 10.52], "O15": [4.3, 9.68, 7.27], "O16": [6.32, 9.38, 0.71], "O17": [3.99, 10.98, 5.03], "O18": [1.65, 11.0, 6.86], "O19": [8.86, 8.48, 10.56], "O20": [10.04, 9.82, 4.89], "O21": [0.06, 1.63, 1.02], "O22": [8.53, 11.06, 10.57], "O23": [6.7, 10.26, 5.08], "O24": [7.37, 0.75, 2.51], "O25": [5.36, 3.75, 1.13], "O26": [0.18, 2.15, 6.53], "O27": [10.34, 6.23, 1.42], "O28": [4.1, 4.98, 3.24], "O29": [10.47, 1.85, 9.08], "O30": [9.43, 8.11, 7.89], "O31": [7.02, 9.9, 8.58], "O32": [8.67, 6.55, 5.96], "O33": [-0.08, 9.27, 1.86], "O34": [9.08, 0.14, 7.23], "O35": [9.76, 4.13, 7.56], "O36": [1.73, 3.93, 8.41], "O37": [1.72, 7.09, 3.13], "O38": [7.68, 6.02, 1.39], "O39": [1.74, 1.89, 4.02], "O40": [0.34, 10.25, 9.75], "O41": [8.08, 3.14, 0.38], "O42": [8.03, 9.15, 2.89], "O43": [6.97, 3.7, 3.3], "O44": [9.81, 1.39, 3.95], "O45": [5.64, 7.29, 9.68], "O46": [4.26, 2.4, 3.42], "O47": [1.15, 7.55, 10.08], "O48": [1.65, 4.16, 2.46], "O49": [5.39, 4.43, 5.74], "O50": [2.81, 2.67, 11.07], "O51": [6.69, 6.54, 3.9], "O52": [7.55, 2.42, 8.59], "O53": [7.12, 5.17, 7.52], "O54": [5.1, 3.88, 8.73], "O55": [4.78, 6.73, 1.62], "O56": [3.26, 2.58, 6.41], "O57": [4.83, 0.5, 1.97], "O58": [1.57, 10.34, 3.98], "O59": [0.53, 6.11, 7.54], "O60": [10.59, 4.4, 4.78], "O61": [3.67, 9.74, 10.33], "O62": [3.77, 7.46, 5.21], "O63": [6.07, 7.85, 6.53], "Sn64": [9.12, 9.78, 8.98], "Sn65": [6.37, 3.23, 7.13], "Sn66": [3.69, 0.75, 10.75], "Sn67": [3.3, 4.15, 1.37], "Sn68": [0.3, 5.53, 3.24], "Sn69": [3.69, 3.75, 4.83], "Sn70": [9.11, 6.01, 7.84], "Sn71": [0.68, 4.13, 6.64], "Sn72": [3.1, 0.59, 3.19], "Sn73": [9.31, 4.73, 0.6], "Sn74": [6.05, 5.35, 2.4], "Sn75": [2.3, 6.93, 6.41], "Sn76": [0.51, 0.6, 5.14], "Sn77": [6.04, 2.21, 2.37], "Sn78": [6.69, 6.14, 5.83], "Sn79": [0.55, 8.67, 3.74], "Sn80": [3.68, 0.59, 6.79], "Sn81": [4.95, 9.14, 5.39], "Sn82": [1.51, 5.75, 9.39], "Sn83": [6.21, 10.0, 2.59], "Sn84": [9.23, 2.17, 7.5], "Zn85": [6.58, 10.94, 10.15], "Zn86": [8.8, 9.61, 1.2], "Zn87": [7.02, 11.01, 6.89], "Zn88": [3.4, 3.05, 8.45], "Zn89": [4.63, 5.74, 9.18], "Zn90": [8.48, 10.83, 4.2], "Zn91": [3.67, 7.14, 3.21], "Zn92": [6.38, 3.17, 10.1], "Zn93": [0.3, 2.49, 2.72], "Zn94": [9.81, 8.19, 5.99], "Zn95": [5.59, 8.6, 8.3], "Zn96": [10.76, 7.73, 0.39], "Zn97": [8.34, 7.21, 2.96], "Zn98": [9.13, 1.87, 10.69], "Zn99": [0.98, 0.76, 8.34], "Zn100": [8.88, 3.23, 4.21], "Zn101": [0.57, 10.82, 0.89], "Zn102": [7.39, 7.23, 10.49], "Zn103": [1.99, 9.17, 9.72], "Zn104": [4.83, 8.13, 0.33], "Zn105": [0.9, 2.86, 10.41]}}, "gap_in_hse06_ev": 2.44, "gap_in_r2scan_ev": 1.25, "levels": [{"charges": "0/−1", "above_valence_edge_in_hse06_ev": null, "below_conduction_edge_in_hse06_ev": null, "notes_on_hse06": ["Here there is no value, as a carrier is spread over the cell at charge −1."]}, {"charges": "−1/−2", "above_valence_edge_in_hse06_ev": null, "below_conduction_edge_in_hse06_ev": null, "notes_on_hse06": ["Here there is no value, as a carrier is spread over the cell at charge −1 and −2."]}, {"charges": "0/−2", "above_valence_edge_in_hse06_ev": null, "below_conduction_edge_in_hse06_ev": null, "notes_on_hse06": ["Here there is no value, as a carrier is spread over the cell at charge −2."]}], "states_in_hse06": [{"charge": "0", "unpaired_electrons": 0, "lowest_of_the_charges_tried_at_fermi_levels": "throughout the gap", "unpaired_electrons_tried_in_either_method": [0], "starts": {"HSE06": 1, "r²SCAN": 1}, "largest_force_ev_per_angstrom": 0.023}, {"charge": "−1", "unpaired_electrons": 1, "carriers": "some spread over the cell", "atoms_with_most_spin": [{"atom": "Sn77", "spin": 0.04, "bonds": "O at 1.98, O at 1.98, O at 2.06, O at 2.09, O at 2.14 Å"}], "unpaired_electrons_tried_in_either_method": [1], "starts": {"HSE06": 8, "r²SCAN": 8}, "largest_force_ev_per_angstrom": 0.011}, {"charge": "−2", "unpaired_electrons": 0, "carriers": "some spread over the cell", "unpaired_electrons_tried_in_either_method": [0], "starts": {"HSE06": 1, "r²SCAN": 23}, "largest_force_ev_per_angstrom": 0.024}]}